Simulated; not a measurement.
{"formula": "Cu7Ag", "space_group": "Cmmm", "property": "plasma frequency and Fermi velocity", "method": {"name": "r²SCAN", "program": "The DFT code and BoltzTraP2 26.3.1", "known_error": "In our tests on 28 metals, its plasma frequencies missed the measured ones by 13% in the median and were mostly too high, most of all in the magnets Fe and FeSn, at 1.7 and 2.6 times the measured."}, "notes": ["BoltzTraP2 interpolated the bands from 2366 irreducible k-points. The sums over the Fermi surface are at 300 K, without spin–orbit coupling. The plasma frequency is Drude's, unscreened. All electrons are taken to have one mean free path λ, which isn't calculated. Correlations that make electrons heavier are left out."], "values": {"plasma_frequency_eV": 8.88, "rms_fermi_velocity_1e5_m_per_s": 11.4, "resistivity_times_mean_free_path_1e-16_ohm_m2": 7.24, "lowest_plasma_frequency_eV": 8.83, "highest_plasma_frequency_eV": 8.92, "resistivity_times_mean_free_path_along_best_axis_1e-16_ohm_m2": 7.15, "resistivity_times_mean_free_path_along_worst_axis_1e-16_ohm_m2": 7.38}, "structure": {"cell": {"a": 5.184, "b": 7.229, "c": 5.215}, "sites": [["Cu", "2a", 0, 0, 0], ["Cu", "2b", 0.5, 0, 0], ["Cu", "2c", 0.5, 0, 0.5], ["Cu", "8m", 0.25, 0.25, 0.239], ["Ag", "2d", 0, 0, 0.5]], "relaxed_in": "r²SCAN", "starting_structure": "a calculated one from the Open Quantum Materials Database"}, "ground_state": {"method": "r²SCAN", "program": "dft", "energy_above_hull_meV_per_atom": 64, "magnetic_order": "none"}, "notes_on_the_results": {"notes": ["The plasma frequency is 8.92 eV along a, 8.88 along b and 8.83 along c, with a root mean square of 8.88. On their own k-mesh, these sums have 0.29 states per eV and atom at the Fermi level.", "The resistivity times λ is 7.15 × 10⁻¹⁶ Ω m² along a, 7.18 along b and 7.38 along c, with a harmonic mean of 7.24.", "The remaining notes are on the crystal's structure and ground state.", "Another structure of this formula, one from OQMD in space group Pmmm, lies 13 meV per atom below the crystal."]}, "run_times": {"this_property": ["r²SCAN single point with band energies (8 atoms, 480 k-points, bands at 150 k-points): 18 s on 4 vCPUs (AMD EPYC).", "r²SCAN single point with band energies, 8 runs (8 atoms, 480 k-points): from 10 s (bands at 320 k-points) to 19 s (bands at 789 k-points) on 16 vCPUs (AMD EPYC), summing to 1.9 min.", "BoltzTraP2, band interpolation and Boltzmann transport, 4 runs (8 atoms): from 9 s (5 bands, 360 irreducible k-points) to 38 s (6 bands, 2,366 irreducible k-points) on 4 vCPUs (AMD EPYC), summing to 78 s.", "Together these used 38 vCPU-minutes."]}}